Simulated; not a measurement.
{"formula": "Ti3PdO", "space_group": "I4/mcm", "property": "electric field gradients and quadrupole couplings", "method": {"name": "r²SCAN", "program": "dft", "known_error": "In our tests on 74 crystals, none a known magnet or with a U, 83 quadrupole couplings lay typically 10% from the measured ones, but small ones can be far off, and in four salts with nearly degenerate d orbitals Fe's Mössbauer splittings were mostly 1.6 to 3 times too large."}, "notes": ["The gradients are for atoms at rest. Vzz is the tensor's principal value of largest size. A coupling is the size of eQVzz/h, for the isotope's tabulated quadrupole moment Q (Stone, IAEA, INDC(NDS)-0833, 2021). A site's number counts its element's sites in the structure's order.", "The gradients are those of the magnetic state, whose order, uneven filling of the orbitals or slight distortion can give a site a gradient or an asymmetry that the structure's symmetry forbids. Where it makes a site's atoms differ, the largest is given. An NQR line leaves out the hyperfine field of that order, which would split it."], "caution": "Some of these results are doubtful; see the notes after them.", "structure": {"cell": {"a": 5.67, "c": 8.5}, "sites": [["Ti", "4a", 0, 0, 0.25], ["Ti", "8h", 0.203, 0.703, 0], ["Pd", "4b", 0, 0.5, 0.25], ["O", "4c", 0, 0, 0]], "relaxed_in": "r²SCAN", "starting_structure": "a calculated one from the Materials Project"}, "values": {"sites": {"Ti1": {"Vzz_1e21_V_per_m2": -0.56, "asymmetry": 0.0, "Vzz_axis": "along c (towards a neighbouring O)", "isotope": "49Ti", "quadrupole_coupling_size_MHz": 3.36, "highest_NQR_line_MHz": 0.719}, "Ti2": {"Vzz_1e21_V_per_m2": 1.64, "asymmetry": 0.05, "Vzz_axis": "along c", "isotope": "49Ti", "quadrupole_coupling_size_MHz": 9.78, "highest_NQR_line_MHz": 2.09}, "Pd": {"Vzz_1e21_V_per_m2": null}, "O": {"Vzz_1e21_V_per_m2": 1.1, "asymmetry": 0.0, "isotope": "17O", "quadrupole_coupling_size_MHz": 0.682, "highest_NQR_line_MHz": 0.205}}}, "ground_state": {"method": "r²SCAN", "program": "dft", "energy_above_hull_meV_per_atom": 20, "magnetic_order": "ferromagnetic", "kind_of_order_is_decided_in_this_method": false}, "notes_on_the_results": {"notes": ["In 10²¹ V/m², Vzz comes out as −0.7 (asymmetry 0.00) at Pd. That isn't given as a value, since it's what is left of large parts that cancel, on which our codes have disagreed.", "At O, a coarser mesh of k-points may change the gradient by up to a quarter, or by 0.04 × 10²¹ V/m² where it is small.", "The remaining notes are on the crystal's structure and ground state.", "The magnetic order is undecided, since the lowest states are too close to rank with confidence. DFT often gives a metal weak moments that the real one lacks, so this one's may not be real."]}, "run_times": {"this_property": ["r²SCAN single point with electric field gradients, 2 runs (10 atoms, spin-polarised): 30 s (11×11×11 k-mesh) and 47 s (2,800 k-points) on 16 vCPUs (AMD EPYC)."]}}